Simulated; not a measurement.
{"material": "amorphous SiO₂/largely crystalline HfO₂ with an oxide layer of 50% Al and 50% Ti, at 3.6×10¹⁴ cations/cm²", "family": "thinner and thicker dipole layers between amorphous silica and largely crystalline hafnia", "design": {"dopant": "Al", "codopant": "Ti", "share": 50, "cations": 4}, "added_cations_1e14_per_cm2": {"Al": 1.81, "Ti": 1.81}, "method": "Learned potentials made this structure. NEP89 quenched the two films, and PET-MAD relaxed them, and then, with every mass set to 25 u, melted the middle of the stack at 5000 K, held it at 3200 K for 4.5 ps, cooled it to 1400 K in 9 ps and then to 100 K, and relaxed it. r²SCAN at 500 eV (PAW, Γ point, dipole correction) then relaxed it for up to 12 steps, towards 0.12 eV/Å. Atoms tagged 0 stayed where the potentials put them, and those tagged 2 moved as one body. The undoped stacks' and crystalline oxides' values were calculated beforehand in the DFT code, with the same PAW files. A threshold shift is the vacuum step of a blank, which is the same stack with a layer of HfO₂, less this stack's. The blank's layer has as many cations as this one. What HSE06 adds to the blank is taken from a blank with eight. No cell was tested for whether bonds still join the silica to the hafnia.", "check_against_measurements": "At this dose the method failed its check. With La, Al and Y, mean shifts from the blank were 0.165 V off, where predicting no shift gives 0.166, though the three came out in the measured order. From the stack with no layer, which wasn't the check's zero, they were 0.05 V off. The measured values were interpolated or scaled from other doses, and the other elements and quantities are unchecked at this one. Measured with Al alone, in other stacks: +40 mV for each 10¹⁴/cm² (Suarez-Segovia et al., IEEE Electron Device Letters), and +0.12 V for 0.56 nm of its oxide (Zheng et al., IEEE Transactions on Electron Devices, 2022). Measured with Ti alone, in other stacks: about +0.25 V for 1 nm of its oxide (Maeng et al., Applied Physics Letters 96, 082905, 2010).", "limits": "There is no silicon channel, gate metal or fixed charge, and the layer was put at the interface by hand. The potentials have no explicit long-range electrostatics. PET-MAD's energies favour large dipoles more than r²SCAN's do, so it probably exaggerates differences between layers. The slab's free faces can set its gap. The melt's height is fixed by an assumed volume for each oxide, which the added thickness mostly repeats.", "note": "This is one small glass. Its step scatters from glass to glass by 0.6 to 1.2 V, depending on the layer, so only the mean of many is a prediction. A state's shares are as the DFT code divides it among the atoms, and another division would give other shares.", "zero_of_the_shifts": "The blank only adds HfO₂ to HfO₂, which should shift nothing, yet its vacuum step lies 0.21 ± 0.05 V from that of the stack with no layer, for an unknown cause. So the zero of these shifts is unsure by about that much, and those from the blank were mostly more negative than the measured ones.", "threshold_shift_of_all_cells_V": {"mean": 0.027, "standard_error": 0.071, "cells": 127, "mean_from_the_stack_with_no_layer": 0.244}, "r2SCAN": {"vacuum_step_hafnia_less_silica_eV": -2.804, "slab_gap_eV": 3.855, "highest_filled_state_shares": {"Si": 0.04, "O": 0.96, "Hf": 0.0, "Ti": 0.0, "Al": 0.0}, "lowest_empty_state_shares": {"Si": 0.0, "O": 0.39, "Hf": 0.61, "Ti": 0.0, "Al": 0.0}, "threshold_shift_V": 1.466, "largest_force_left_eV_per_angstrom": 0.076, "dopants": {"Al": {"effective_coordination_number": 3.82, "oxygen_bond_angstrom": 1.768, "share_of_its_oxygens_on_Si": 0.5, "share_of_its_oxygens_on_Hf": 0.5}, "Ti": {"effective_coordination_number": 3.98, "oxygen_bond_angstrom": 1.811, "share_of_its_oxygens_on_Si": 1.0, "share_of_its_oxygens_on_Hf": 0.0}}, "Si_O_Si_bridges": 37, "oxygens_on_one_Si": 22, "O_O_bonds": 0}, "structure_from_the_learned_potentials": {"cell_angstrom": [10.5, 10.5, 28.0], "elements": "Si O O O O Si Si O O O Si O Si O O Si Si O Si Si O O O O O O O Si O O Si O O O O O O O Si O Si Si O O Si O Si O O O O Si O O O O Si O O O Si O O Si O O Si O O Si Si Si O O O O Hf O O Hf Hf O O O O O Hf O O O O O Hf O O O Hf O O O O O O Hf O O Hf Hf Hf O O O O O Hf O O Hf Hf Hf O O Hf O O Hf O O O O Hf Hf O O Hf O Hf O Hf Hf O Hf Hf O O O O Ti O O O O Ti Al Al", "tags": "11111010010010001101010101001101001111001001101010010010000111100101101111211121121112111212112221221111212212122111111222222121212211222212222211111111111", "positions_angstrom": [[6.331, 4.049, 11.586], [7.49, 6.909, 15.505], [1.418, 7.478, 11.326], [8.192, 7.94, 13.216], [7.296, 3.625, 12.833], [1.683, 9.349, 6.034], [8.329, 5.566, 10.174], [3.358, 4.165, 8.63], [4.925, 0.256, 5.791], [6.892, 5.461, 10.925], [9.61, 0.079, 6.218], [5.833, 0.377, 8.258], [2.373, 0.874, 10.907], [0.012, 7.313, 8.91], [5.95, 8.423, 5.462], [5.747, 9.278, 8.528], [8.213, 2.666, 10.044], [2.011, 10.363, 16.834], [7.364, 8.308, 6.306], [3.923, 1.483, 15.185], [2.105, 6.207, 7.877], [9.997, 7.475, 15.111], [8.967, 1.576, 6.04], [0.337, 10.43, 14.953], [4.511, 8.769, 7.583], [5.463, 8.926, 10.045], [7.072, 8.589, 7.889], [4.584, 9.181, 5.989], [6.431, 9.78, 12.484], [0.506, 1.891, 16.868], [1.116, 0.447, 8.339], [3.586, 4.516, 15.32], [8.209, 4.13, 6.73], [3.106, 8.949, 5.311], [9.597, 2.769, 13.607], [4.918, 7.567, 15.577], [8.971, 4.085, 10.148], [6.656, 2.875, 10.485], [8.014, 2.541, 6.962], [8.266, 6.064, 8.631], [5.976, 6.355, 15.451], [0.682, 6.831, 7.506], [0.907, 7.991, 6.427], [9.075, 10.369, 12.822], [8.657, 6.901, 14.352], [1.533, 2.036, 8.324], [7.792, 9.526, 13.325], [8.243, 2.182, 8.534], [1.236, 5.269, 10.022], [2.145, 10.183, 7.346], [6.48, 2.259, 6.554], [0.397, 6.647, 10.357], [10.131, 0.107, 7.776], [10.202, 5.732, 6.85], [4.829, 4.091, 12.118], [7.892, 6.78, 6.137], [8.597, 5.654, 7.081], [3.987, 2.076, 7.364], [8.492, 9.428, 5.899], [9.426, 6.445, 10.999], [1.246, 0.97, 15.732], [3.532, 6.249, 10.358], [9.1, 1.673, 10.934], [5.31, 1.259, 6.995], [0.48, 10.253, 5.34], [3.275, 1.959, 10.061], [3.064, 2.584, 8.562], [1.467, 10.479, 9.85], [3.528, 0.021, 11.651], [2.675, 5.5, 9.197], [2.879, 6.831, 11.779], [8.44, 3.881, 13.933], [4.081, 10.396, 14.981], [5.752, 5.506, 16.905], [2.121, 9.287, 20.875], [0.318, 7.804, 18.099], [2.046, 5.842, 15.036], [9.061, 9.897, 17.094], [9.12, 9.287, 20.874], [2.089, 6.805, 18.574], [2.127, 1.198, 18.502], [3.871, 8.961, 22.688], [5.683, 3.182, 18.14], [1.275, 1.393, 11.99], [7.452, 9.897, 14.834], [2.117, 1.314, 20.674], [0.381, 4.08, 17.326], [0.432, 5.381, 19.051], [7.391, 1.515, 17.084], [5.62, 4.036, 20.874], [9.202, 3.016, 18.223], [9.121, 4.039, 20.877], [5.68, 6.747, 18.619], [3.981, 7.888, 12.31], [3.87, 1.268, 22.628], [0.369, 6.52, 22.639], [3.872, 10.4, 21.157], [2.234, 3.176, 18.218], [7.37, 6.519, 22.634], [2.121, 4.039, 20.872], [7.827, 3.698, 15.427], [7.359, 0.232, 19.15], [2.114, 7.832, 15.934], [5.65, 1.128, 18.392], [0.373, 3.709, 22.687], [5.709, 9.956, 17.13], [5.62, 7.815, 22.264], [0.369, 10.402, 21.158], [7.54, 3.815, 17.344], [7.369, 3.709, 22.689], [0.408, 0.286, 19.066], [0.369, 8.963, 22.687], [9.118, 1.315, 20.677], [3.874, 7.858, 18.243], [3.913, 4.023, 17.357], [7.333, 5.289, 19.044], [3.847, 0.294, 19.026], [9.095, 1.01, 18.441], [9.016, 6.67, 18.573], [9.12, 7.815, 22.265], [9.121, 6.566, 20.68], [3.872, 6.519, 22.636], [5.62, 2.564, 22.263], [5.618, 1.314, 20.678], [0.37, 1.269, 22.63], [3.931, 9.024, 16.386], [7.368, 8.96, 22.688], [3.963, 5.344, 19.013], [5.618, 6.562, 20.68], [8.956, 5.427, 13.788], [9.12, 2.564, 22.263], [2.119, 7.816, 22.268], [9.133, 5.297, 17.173], [7.351, 7.758, 18.373], [0.371, 5.154, 21.165], [5.621, 9.286, 20.872], [3.871, 5.153, 21.163], [7.371, 1.268, 22.635], [0.243, 8.859, 16.251], [7.371, 5.151, 21.162], [2.119, 6.566, 20.683], [2.12, 2.564, 22.26], [7.372, 10.402, 21.161], [3.87, 3.71, 22.688], [2.535, 5.911, 13.097], [2.207, 5.458, 17.161], [2.324, 1.808, 14.901], [4.874, 9.336, 11.701], [4.032, 1.849, 16.841], [0.632, 4.572, 15.431], [4.895, 2.42, 14.374], [5.777, 5.417, 14.215], [9.986, 1.384, 12.456], [7.376, 10.276, 16.456], [4.713, 4.084, 13.866]]}, "structure_after_r2SCAN": {"cell_angstrom": [10.5, 10.5, 28.0], "elements": "Si O O O O Si Si O O O Si O Si O O Si Si O Si Si O O O O O O O Si O O Si O O O O O O O Si O Si Si O O Si O Si O O O O Si O O O O Si O O O Si O O Si O O Si O O Si Si Si O O O O Hf O O Hf Hf O O O O O Hf O O O O O Hf O O O Hf O O O O O O Hf O O Hf Hf Hf O O O O O Hf O O Hf Hf Hf O O Hf O O Hf O O O O Hf Hf O O Hf O Hf O Hf Hf O Hf Hf O O O O Ti O O O O Ti Al Al", "tags": "11111010010010001101010101001101001111001001101010010010000111100101101111211121121112111212112221221111212212122111111222222121212211222212222211111111111", "positions_angstrom": [[6.453, 4.05, 11.626], [7.903, 6.819, 15.578], [1.455, 7.477, 11.33], [8.485, 7.869, 13.275], [7.466, 3.668, 12.862], [1.683, 9.349, 6.034], [8.377, 5.561, 10.161], [3.358, 4.165, 8.63], [4.925, 0.256, 5.791], [6.952, 5.456, 10.932], [9.61, 0.079, 6.218], [5.833, 0.377, 8.258], [2.459, 0.842, 10.894], [0.012, 7.313, 8.91], [5.95, 8.423, 5.462], [5.747, 9.278, 8.528], [8.273, 2.656, 10.042], [2.395, 10.33, 16.863], [7.364, 8.308, 6.306], [4.286, 1.472, 15.249], [2.105, 6.207, 7.877], [10.399, 7.386, 15.098], [8.967, 1.576, 6.04], [0.715, 10.374, 14.977], [4.511, 8.769, 7.583], [5.506, 8.92, 10.06], [7.072, 8.589, 7.889], [4.584, 9.181, 5.989], [6.594, 9.611, 12.554], [0.9, 1.848, 16.902], [1.116, 0.447, 8.339], [3.906, 4.523, 15.353], [8.209, 4.13, 6.73], [3.106, 8.949, 5.311], [9.745, 2.686, 13.6], [5.362, 7.594, 15.684], [9.024, 4.078, 10.14], [6.737, 2.851, 10.554], [8.014, 2.541, 6.962], [8.266, 6.064, 8.631], [6.362, 6.343, 15.505], [0.682, 6.831, 7.506], [0.907, 7.991, 6.427], [9.242, 10.31, 12.824], [9.019, 6.833, 14.375], [1.533, 2.036, 8.324], [7.992, 9.431, 13.356], [8.243, 2.182, 8.534], [1.245, 5.275, 10.03], [2.145, 10.183, 7.346], [6.48, 2.259, 6.554], [0.419, 6.661, 10.358], [10.131, 0.107, 7.776], [10.202, 5.732, 6.85], [4.974, 4.091, 12.223], [7.892, 6.78, 6.137], [8.597, 5.654, 7.081], [3.987, 2.076, 7.364], [8.492, 9.428, 5.899], [9.457, 6.439, 11.004], [1.619, 0.924, 15.753], [3.552, 6.226, 10.364], [9.164, 1.64, 10.91], [5.31, 1.259, 6.995], [0.48, 10.253, 5.34], [3.314, 1.957, 10.053], [3.064, 2.584, 8.562], [1.513, 10.476, 9.85], [3.641, 0.011, 11.638], [2.675, 5.5, 9.197], [2.92, 6.836, 11.771], [8.657, 3.85, 13.926], [4.473, 10.387, 15.037], [6.11, 5.478, 16.946], [2.529, 9.281, 20.916], [0.681, 7.765, 18.11], [2.338, 5.822, 15.065], [9.446, 9.866, 17.102], [9.527, 9.281, 20.914], [2.47, 6.797, 18.601], [2.537, 1.183, 18.52], [4.279, 8.954, 22.728], [6.057, 3.156, 18.164], [1.393, 1.366, 12.007], [7.728, 9.81, 14.881], [2.524, 1.308, 20.714], [0.762, 4.035, 17.39], [0.822, 5.365, 19.103], [7.787, 1.488, 17.114], [6.028, 4.029, 20.914], [9.587, 2.968, 18.255], [9.529, 4.033, 20.917], [6.062, 6.735, 18.654], [4.035, 7.886, 12.3], [4.278, 1.262, 22.668], [0.777, 6.514, 22.679], [4.28, 10.394, 21.198], [2.616, 3.162, 18.28], [7.778, 6.513, 22.674], [2.529, 4.032, 20.912], [8.089, 3.696, 15.448], [7.768, 0.22, 19.188], [2.498, 7.806, 15.987], [6.053, 1.111, 18.441], [0.781, 3.703, 22.727], [6.096, 9.956, 17.194], [6.028, 7.808, 22.304], [0.777, 10.396, 21.198], [7.918, 3.779, 17.37], [7.777, 3.703, 22.729], [0.819, 0.266, 19.104], [0.777, 8.956, 22.727], [9.526, 1.309, 20.717], [4.259, 7.844, 18.304], [4.279, 4.023, 17.385], [7.723, 5.262, 19.087], [4.248, 0.276, 19.069], [9.507, 0.966, 18.461], [9.403, 6.632, 18.608], [9.527, 7.809, 22.305], [9.529, 6.56, 20.72], [4.279, 6.512, 22.676], [6.027, 2.557, 22.304], [6.026, 1.308, 20.718], [0.778, 1.262, 22.67], [4.319, 9.023, 16.444], [7.776, 8.954, 22.728], [4.354, 5.324, 19.053], [6.026, 6.556, 20.72], [9.275, 5.358, 13.794], [9.528, 2.557, 22.303], [2.527, 7.81, 22.308], [9.519, 5.248, 17.225], [7.74, 7.723, 18.412], [0.778, 5.148, 21.205], [6.029, 9.279, 20.912], [4.279, 5.146, 21.203], [7.779, 1.261, 22.675], [0.62, 8.796, 16.236], [7.778, 5.144, 21.202], [2.527, 6.56, 20.723], [2.528, 2.557, 22.3], [7.779, 10.395, 21.201], [4.278, 3.703, 22.728], [2.617, 5.938, 13.117], [2.577, 5.443, 17.208], [2.694, 1.769, 14.924], [4.988, 9.31, 11.732], [4.35, 1.829, 16.909], [0.986, 4.502, 15.509], [5.285, 2.439, 14.505], [6.077, 5.452, 14.257], [10.096, 1.34, 12.399], [7.754, 10.25, 16.485], [5.047, 4.081, 13.955]]}, "run_times": ["melt and quench of 2 cells with the learned potential PET-MAD, 64 runs (155 atoms): 1,878 to 4,129 s each on 4 vCPUs (AMD EPYC, Intel Xeon).", "r²SCAN relaxation, 128 runs (155 atoms): 105 to 705 s each on 16 vCPUs (AMD EPYC, Intel Xeon).", "HSE06 single point, 4 runs (155 atoms): 358 to 824 s each on 16 vCPUs (AMD EPYC, Intel Xeon)."]}